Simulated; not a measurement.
{"formula": "Ba3Ga4O9", "space_group": "P-1", "property": "refractive index and optical absorption", "method": {"name": "r²SCAN by independent particles, moved to HSE06's gap, without excitons, local fields, phonons or spin–orbit coupling", "program": "dft", "known_error": "In our tests on 54 crystals with direct gaps over 1.2 eV, it missed the refractive index measured below the gap by 3% on average, while Abbe numbers were about a quarter too high, and absorption near the edge was often only half the measured."}, "notes": ["The remaining notes are on the crystal's structure and ground state.", "The gap in r²SCAN is typically 20 to 30% too narrow, by our tests."], "values": {"refractive_index_at_long_wavelengths": 1.76, "electronic_permittivity": 3.11, "refractive_index_at_589_nm": 1.79, "refractive_index_at_589_nm_by_polarisation": {"at 28° from c": 1.78, "at 38° from b": 1.79, "at 41° from a": 1.8}, "birefringence_at_long_wavelengths": 0.024, "birefringence_at_589_nm": 0.025, "abbe_number": 41, "onset_of_direct_absorption_at_1_per_μm_eV": 4.94, "onset_above_band_gap_eV": 0.26, "onset_of_direct_absorption_at_10_per_μm_eV": 5.67, "direct_absorption_at_589_nm_per_μm": 0, "efficiency_of_an_ideal_solar_cell_0.5_μm_thick_by_direct_absorption_percent": 0.0}, "structure": {"cell": {"a": 7.036, "b": 8.292, "c": 9.959, "alpha": 85.29, "beta": 73.96, "gamma": 73.74}, "sites": [["Ba", "2i", 0.053, 0.0558, 0.1884], ["Ba", "2i", 0.1789, 0.5629, 0.1584], ["Ba", "2i", 0.2962, 0.2181, 0.4654], ["Ga", "2i", 0.2592, 0.7321, 0.433], ["Ga", "2i", 0.3325, 0.5581, 0.7288], ["Ga", "2i", 0.407, 0.1803, 0.8032], ["Ga", "2i", 0.4356, 0.8171, 0.9127], ["O", "2i", 0.0348, 0.7996, 0.3651], ["O", "2i", 0.1925, 0.7173, 0.6246], ["O", "2i", 0.2211, 0.3786, 0.7754], ["O", "2i", 0.2638, 0.0286, 0.8887], ["O", "2i", 0.2846, 0.6718, 0.8927], ["O", "2i", 0.3048, 0.235, 0.1973], ["O", "2i", 0.3912, 0.5146, 0.361], ["O", "2i", 0.4122, 0.7927, 0.1027], ["O", "2i", 0.428, 0.8799, 0.3788]], "relaxed_in": "r²SCAN", "starting_structure": "a calculated one from the Materials Project"}, "ground_state": {"method": "r²SCAN", "program": "dft", "energy_above_hull_meV_per_atom": 0, "magnetic_order": "none"}, "notes_on_the_results": {"notes": ["Every transition is moved up by 1.06 eV, which makes the least direct gap 4.74 eV, as in HSE06. The band gap in HSE06 is 4.68 eV, and without phonons nothing is absorbed between the two.", "The transition across r²SCAN's least direct gap, at Γ, is forbidden or nearly so: its Kane energy 2|p|²/m is under 0.01 eV. The first transition at that point whose mean Kane energy is 1 eV or more lies 0.10 eV higher.", "Some polarisation reaches 1 per μm at 4.85 eV, and at 5.06 eV all of them do, a spread of 0.21 eV. The first polarisation lies at 32° from c and the last nearly perpendicular to the bc plane, 83° apart.", "Up to 12 eV, the mean ε₂, smoothed, has a peak of 3.0 at 9.4 eV.", "The onsets share the error of HSE06's gap. In our tests on crystals other than halides to which it gave 4 to 6 eV, HSE06 missed 14 measured band gaps by 0.4 eV on average, nearly always too narrow, and 28 edges of absorption by as much, either way."]}, "run_times": {"this_property": ["HSE06 single point with band energies (32 atoms, 12 k-points, bands at 1 k-point): 28 s on 16 vCPUs (AMD EPYC).", "r²SCAN single point with independent-particle optics, 2 runs (32 atoms, 36 k-points): 28 s (1 k-point for the optics, 90 empty bands) and 13 min (138 empty bands) on 16 vCPUs (AMD EPYC).", "Together these used 3.8 vCPU-hours."]}}